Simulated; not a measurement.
{"formula": "C14H8S4", "space_group": "Cc", "property": "band gap under pressure", "method": {"name": "r²SCAN+rVV10, from cells of slightly less and more volume with the shape and atoms relaxed, at 0 K", "program": "dft", "known_error": "In our tests of r²SCAN on nine mostly stiff crystals without moments, the gap's dE/d ln V was on average 1.0 eV from the measured one and its dE/dP 7 meV per GPa, though a soft crystal's error per GPa can be many times that."}, "notes": ["Its molecules, chains or layers are only weakly bound to one another, so the modulus, and any slope per GPa, is rough.", "The remaining notes are on the crystal's structure and ground state.", "In a crystal of molecules, the gap in r²SCAN+rVV10 was typically 35 to 45% narrower than by G₀W₀ in our tests."], "caution": "Some of these results are doubtful; see the notes after them.", "values": {"gap_slope_with_pressure_meV_per_GPa": -59.0, "gap_slope_with_log_volume_eV": 0.64, "least_direct_gap_slope_with_log_volume_eV": 0.66, "hydrostatic_bulk_modulus_GPa": 10.9}, "structure": {"cell": {"a": 15.15, "b": 11.358, "c": 7.718, "beta": 112.62}, "sites": [["C", "4a", 0, 0.0125, 0], ["C", "4a", 0.0096, 0.4248, 0.5341], ["C", "4a", 0.0263, 0.3132, 0.6181], ["C", "4a", 0.0313, 0.2395, 0.1539], ["C", "4a", 0.0898, 0.0647, 0.0547], ["C", "4a", 0.1054, 0.1774, 0.1313], ["C", "4a", 0.1823, 0.3693, 0.5737], ["C", "4a", 0.268, 0.366, 0.5576], ["C", "4a", 0.3487, 0.0802, 0.0201], ["C", "4a", 0.3652, 0.1909, 0.1037], ["C", "4a", 0.4209, 0.0215, 0.9859], ["C", "4a", 0.426, 0.4264, 0.5245], ["C", "4a", 0.4418, 0.3126, 0.6009], ["C", "4a", 0.4542, 0.2443, 0.1547], ["H", "4a", 0.0437, 0.3271, 0.2142], ["H", "4a", 0.1473, 0.0155, 0.038], ["H", "4a", 0.1753, 0.2181, 0.1755], ["H", "4a", 0.2792, 0.0387, 0.9793], ["H", "4a", 0.3087, 0.2376, 0.1283], ["H", "4a", 0.408, 0.0642, 0.4193], ["H", "4a", 0.4673, 0.33, 0.2214], ["H", "4a", 0.4881, 0.4247, 0.9405], ["S", "4a", 0.1063, 0.4917, 0.5025], ["S", "4a", 0.1414, 0.2557, 0.6781], ["S", "4a", 0.3116, 0.4847, 0.4681], ["S", "4a", 0.3447, 0.2441, 0.6284]], "relaxed_in": "r²SCAN+rVV10", "starting_structure": "a measured one from the Crystallography Open Database"}, "ground_state": {"method": "r²SCAN+rVV10", "program": "dft", "energy_above_hull_meV_per_atom": 199, "band_gap_eV": 2.05, "magnetic_order": "none"}, "notes_on_the_results": {"notes": ["With 2% less and more volume (steps of 0.02 in ln V), and the shape and atoms relaxed, the pressure changes by +0.24 and −0.20 GPa, which is a bulk modulus of 10.9 GPa. Each 1% of volume changes a by 0.21%, b by 0.21% and c by 0.46%, and the angles too.", "The r²SCAN+rVV10 gap changes by −14 meV when squeezed and by +12 meV when stretched, so dE/d ln V is 0.64 eV and dE/dP is −59.0 meV per GPa.", "The least direct gap changes by −14 meV when squeezed and by +13 meV when stretched, so its dE/d ln V is 0.66 eV and its dE/dP is −60.6 meV per GPa.", "A slope of under 1 eV in the volume is within the method's error, so even its sign is unsure.", "The remaining notes are on the crystal's structure and ground state.", "Its volume ends 6% smaller than in the measured structure from which it began. The calculation leaves out thermal and zero-point expansion."]}, "run_times": {"this_property": ["r²SCAN+rVV10 relaxation in a fixed cell, 9 runs (52 atoms, 75 k-points): from 28 s (4 steps) to 2.3 min (6 steps) on 16 vCPUs, summing to 13 min.", "r²SCAN+rVV10 single point with band energies, 3 runs (52 atoms, 18 k-points): from 11 s (bands at 29 k-points) to 31 s (bands at 31 k-points) on 16 vCPUs, summing to 53 s.", "Together these used 3.7 vCPU-hours."]}}